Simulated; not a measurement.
{"formula": "LuVO4", "space_group": "I4_1/a", "property": "point defect", "of": {"defect": "F on O's site"}, "method": {"name": "HSE06 supercell at one k-point, with the atoms held where r²SCAN left them after a search in PBEsol, and corrected for its size", "program": "VASP 6.6.1, with our DFT code for the band gap and the permittivities, and pydefect 0.10.1 for the correction", "known_error": "Twenty donors' levels were 0.13 eV from measured ones on average, but the eight deeper than 0.1 eV were 0.3 off and the worst 1.2."}, "notes": ["Charges from +1 to −1 were calculated, in a supercell of 60 atoms whose images lie 9.6 Å apart. There, at one mean-value k-point, away from Γ, VASP relaxed ten defect structures with PBEsol, and then, with r²SCAN, the best at each charge that the defect held. A relaxation stops, often at its first step in the second functional, once it is predicted to gain under 4 meV more in the first or 8 meV in the second, and that gain is counted. One that runs out of steps may have up to 50 meV left. The size correction (after Kumagai and Oba) uses a static permittivity of 12.2 to 17.7 by axis.", "Only the nearest neighbours are listed, so longer bonds may be left out.", "In such a compound of V, HSE06's gap may be too wide as well as too narrow, and the levels' depths err with it.", "The remaining notes are on the crystal's structure and ground state.", "A real form can lie above another if it is made at high pressure or temperature. DFT can also misrank two forms, as r²SCAN puts rutile above anatase, and hcp Co above bcc.", "In our tests on thirteen oxides of pentavalent V, the gap in r²SCAN was from 13% narrower than the measured one to 30% wider, and more often wider."], "caution": "Some of these results are doubtful; see the notes after them.", "values": {"host_band_gap_eV": 4.17, "stable_charges": [1, 0], "transition_levels": [{"charges": "+1/0", "above_valence_band_eV": 2.4, "below_conduction_band_eV": 1.78}]}, "structure": {"origin_choice": 2, "cell": {"a": 4.97, "c": 10.991}, "sites": [["Lu", "4a", 0, 0.25, 0.125], ["V", "4b", 0, 0.25, 0.625], ["O", "16f", 0.1502, 0.006, 0.2938]], "relaxed_in": "r²SCAN", "starting_structure": "a calculated one from the Materials Project"}, "ground_state": {"method": "r²SCAN", "program": "our DFT code", "energy_above_hull_meV_per_atom": 21, "magnetic_order": "none"}, "notes_on_the_results": {"notes": ["VASP then ran HSE06 on two of the defect's structures and on the perfect cell, with the atoms held. Those are the states that were stable in r²SCAN or might become so, and the hybrid hasn't tested any other charge. The valence-band top is the perfect cell's highest level, moved by r²SCAN's step from its k-point to the true top, and the gap of 4.2 eV is HSE06's by our DFT code.", "As the Fermi level rises through the gap, the defect's charge goes from +1 to 0. (+1/0) lies 2.40 eV above the valence-band top and 1.78 eV below the conduction-band bottom. No negative state was found to be stable in the gap.", "Counting from the valence-band top, the study from r²SCAN's energies, in the same gap, has (+1/0) at 2.78 eV.", "At a charge of +1, it has 1 V at 1.87 Å and 2 Lu at 2.33 to 2.42 Å, where O had 1 V at 1.72 Å and 2 Lu at 2.30 to 2.34 Å. At a charge of 0, with one unpaired electron and 89% of the atoms' spin on one V, it has 1 V at 2.06 Å and 2 Lu at 2.30 to 2.42 Å, where O had 1 V at 1.72 Å and 2 Lu at 2.30 to 2.34 Å.", "At a charge of −1 the extra electrons spread widely from each of the search's usual starting structures that settled in PBEsol, whose conduction band lies too low. So three distorted starting structures were relaxed again at a k-point where that band lies 0.11 eV higher. None gave a settled structure with those electrons localised in the gap. A DX centre isn't ruled out.", "The remaining notes are on the crystal's structure and ground state.", "The crystal's relaxation began in space group C2/c with 12 atoms in the primitive cell, and ended within 0.03 Å of the higher symmetry of space group I4_1/a.", "The crystal lies 21 meV per atom above another structure of this formula, a measured one (COD 9013518) in space group I4_1/amd."]}, "run_times": {"this_property": ["Our DFT code, r²SCAN single point (12 atoms, 75 k-points): 6 s on 4 vCPUs (AMD EPYC).", "Our DFT code, HSE06 single point with band energies (12 atoms, 75 k-points, bands at 2 k-points): 39 s on 16 vCPUs (AMD EPYC).", "Our DFT code, r²SCAN single point with band energies (12 atoms, 128 k-points, bands at 4 k-points): 9 s on 4 vCPUs (AMD EPYC).", "Our DFT code, r²SCAN DFPT Γ-point phonons, permittivity and Born charges with their ground state (12 atoms, 128 k-points, further k-points of its own for the field's response): 24 s on 16 vCPUs (AMD EPYC).", "pydefect, finite-size charge corrections, 10 runs: 2 to 4 s each on 4 vCPUs, summing to 23 s.", "Its runs, timed or not, include those on the perfect crystal, and the semilocal search for the defect's structures."]}}